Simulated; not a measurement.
{"formula": "AlTaO4", "space_group": "C2/m", "property": "quasiparticle band gap", "method": {"name": "G₀W₀ from r²SCAN, without phonons or spin–orbit coupling, but for the values that name the coupling", "program": "dft", "known_error": "In our tests on 47 oxides of early transition metals, G₀W₀ from r²SCAN was nearly always too wide: by 0.3 eV on average against ten band gaps, and by 1.2 against 37 edges of absorption. With Ti, V or Cr that is probably partly because our basis is incomplete."}, "notes": ["For the gap with spin–orbit coupling, each band edge is moved as the coupling moves it in r²SCAN.", "Excitons absorb light below this gap: by some tens of meV in a covalent semiconductor, by up to several tenths of an eV in an oxide, and by 1 to 4 eV where molecular ions or separate groups, such as NO₂⁻ or VO₄³⁻, hold them.", "The DFT code gives the quasiparticle levels, and our own scripts extrapolate them in plane waves and k-points and interpolate them onto a denser mesh of k-points.", "Coordinates of k are in the reciprocal axes of the conventional cell.", "The remaining notes are on the crystal's structure and ground state.", "A real form can lie above another if it is made at high pressure or temperature. DFT can also misrank two forms, as r²SCAN puts rutile above anatase, and hcp Co above bcc."], "structure": {"cell": {"a": 12.131, "b": 3.779, "c": 6.457, "beta": 107.69}, "sites": [["Al", "4i", 0.2009, 0, 0.3208], ["Ta", "4i", 0.1057, 0, 0.7334], ["O", "4i", 0.0576, 0, 0.3646], ["O", "4i", 0.1413, 0, 0.026], ["O", "4i", 0.2623, 0, 0.642], ["O", "4i", 0.3585, 0, 0.2974]], "relaxed_in": "r²SCAN", "starting_structure": "a measured one from the Crystallography Open Database"}, "values": {"band_gap_eV": 6.74, "gap_type": "indirect", "valence_top_at": "near k = (0.97, 0.41, −0.48)", "conduction_bottom_at": "zone-boundary point k = (0, 0, 0.5)", "least_direct_gap_eV": 7.05, "least_direct_gap_at": "near k = (0.83, 0, −0.17)", "numerical_error_eV": 0.08, "quasiparticle_weight_at_valence_top": 0.78, "quasiparticle_weight_at_conduction_bottom": 0.82, "gap_between_the_same_states_in_r²SCAN_eV": 4.67, "gap_between_the_same_states_with_bare_exchange_eV": 15.1, "band_gap_with_spin_orbit_eV": 6.73, "least_direct_gap_with_spin_orbit_eV": 7.03}, "ground_state": {"method": "r²SCAN", "program": "dft", "energy_above_hull_meV_per_atom": 7, "band_gap_eV": 4.67, "band_gap_with_spin_orbit_eV": 4.66, "magnetic_order": "none"}, "notes_on_the_results": {"notes": ["On 48 k-points, with the screening and the empty bands cut off at 100 eV, G₀W₀'s gap is an unconverged 6.41 eV. Extrapolating the mesh, from 16 and 48 points, changes that by +0.01 eV. Extrapolating the basis, by runs with harder PAW files and cutoffs of up to 260 eV on a coarser mesh, and by a remainder that is fitted to higher cutoffs in small cells, changes it by +0.32 eV. An edge lies between the mesh's points, where the correction is interpolated. The numerical error is about ±0.08 eV, mostly from the basis.", "Spin–orbit coupling changes r²SCAN's gap by under 0.02 eV.", "The remaining notes are on the crystal's structure and ground state.", "The crystal lies 7 meV per atom above another structure of this formula, a measured one (COD 9004254) in space group Pbcn."]}, "run_times": {"this_property": ["G₀W₀@r²SCAN quasiparticle energies with their ground state, 4 runs (12 atoms): from 10 s (2×2×2 k-mesh, 360 bands, 100 eV screening cutoff) to 43 s (2×2×2 k-mesh, 740 bands, 165 eV screening cutoff) on 4 vCPUs (AMD EPYC), summing to 94 s.", "G₀W₀@r²SCAN quasiparticle energies with their ground state, 2 runs (12 atoms): 17 s (48 k-points, 360 bands, 100 eV screening cutoff) and 38 s (2×2×2 k-mesh, 1,404 bands, 260 eV screening cutoff) on 16 vCPUs (AMD EPYC).", "r²SCAN single point with band energies, 2 runs (12 atoms, 72 k-points): 5 s (bands at 3 k-points) and 6 s (bands at 13 k-points) on 4 vCPUs (AMD EPYC).", "r²SCAN+SOC single point with band energies (12 atoms, 72 k-points, with a search for the band edges over many further k-points): 9 s on 16 vCPUs (AMD EPYC).", "Together these used 24 vCPU-minutes."]}}